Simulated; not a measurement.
{"material": "amorphous SiO₂/largely crystalline HfO₂ with an oxide layer of Mo, at 10.9×10¹⁴ cations/cm²", "family": "thinner and thicker dipole layers between amorphous silica and largely crystalline hafnia", "design": {"dopant": "Mo", "codopant": null, "share": 50, "cations": 12}, "added_cations_1e14_per_cm2": {"Mo": 10.88}, "method": "Learned potentials made this structure. NEP89 quenched the two films, and PET-MAD relaxed them, and then, with every mass set to 25 u, melted the middle of the stack at 5000 K, held it at 3200 K for 4.5 ps, cooled it to 1400 K in 9 ps and then to 100 K, and relaxed it. r²SCAN at 500 eV (PAW, Γ point, dipole correction) then relaxed it for up to 12 steps, towards 0.12 eV/Å. Atoms tagged 0 stayed where the potentials put them, and those tagged 2 moved as one body. The undoped stacks' and crystalline oxides' values were calculated beforehand in the DFT code, with the same PAW files. A threshold shift is the vacuum step of a blank, which is the same stack with a layer of HfO₂, less this stack's. The blank's layer has as many cations as this one. What HSE06 adds to the blank is taken from a blank with eight. No cell was tested for whether bonds still join the silica to the hafnia.", "check_against_measurements": "At this dose the method failed its check. With La, Al and Y, mean shifts from the blank were 0.37 V off, where predicting no shift gives 0.29, though the three came out in the measured order. From the stack with no layer, which wasn't the check's zero, they were 0.20 V off. The measured values were interpolated or scaled from other doses, and the other elements and quantities are unchecked at this one. No measured shift was compared for Mo.", "limits": "There is no silicon channel, gate metal or fixed charge, and the layer was put at the interface by hand. The potentials have no explicit long-range electrostatics. PET-MAD's energies favour large dipoles more than r²SCAN's do, so it probably exaggerates differences between layers. The slab's free faces can set its gap. The melt's height is fixed by an assumed volume for each oxide, which the added thickness mostly repeats.", "note": "This is one small glass. Its step scatters from glass to glass by 0.6 to 1.2 V, depending on the layer, so only the mean of many is a prediction. A state's shares are as the DFT code divides it among the atoms, and another division would give other shares.", "zero_of_the_shifts": "The blank only adds HfO₂ to HfO₂, which should shift nothing, yet its vacuum step lies 0.41 ± 0.05 V from that of the stack with no layer, for an unknown cause. So the zero of these shifts is unsure by about that much, and those from the blank were mostly more negative than the measured ones.", "threshold_shift_of_all_cells_V": {"mean": -0.455, "standard_error": 0.092, "cells": 126, "mean_from_the_stack_with_no_layer": -0.041}, "r2SCAN": {"vacuum_step_hafnia_less_silica_eV": -0.891, "slab_gap_eV": 1.698, "highest_filled_state_shares": {"O": 0.94, "Si": 0.0, "Hf": 0.05, "Mo": 0.0}, "lowest_empty_state_shares": {"O": 0.37, "Si": 0.01, "Hf": 0.0, "Mo": 0.61}, "threshold_shift_V": -0.949, "largest_force_left_eV_per_angstrom": 0.086, "dopants": {"Mo": {"effective_coordination_number": 4.0, "oxygen_bond_angstrom": 1.791, "share_of_its_oxygens_on_Si": 0.1, "share_of_its_oxygens_on_Hf": 0.29}}, "Si_O_Si_bridges": 46, "oxygens_on_one_Si": 4, "O_O_bonds": 0}, "structure_from_the_learned_potentials": {"cell_angstrom": [10.5, 10.5, 33.0], "elements": "O O O O O Si Si O O O O O O O Si O O Si O O O Si Si Si Si O O Si O O O Si O Si O O O O O O O Si O O O Si O Si O O Si Si O O Si O Si O O Si Si O O O Si O Si O O Si O Si O O O O Hf Hf O Hf Hf O O O O O O O O Hf O O Hf Hf O Hf O Hf Hf O O O Hf O Hf Hf O Hf O Hf O O O O Hf O Hf Hf O Hf O Hf O Hf O O O O O O O O O O O O O O O Hf Hf Hf O O O Mo O O Mo O Mo O O O O O O O O Mo Mo O O O O O O O O Mo O Mo O O O O O Mo O O Mo O Mo O Mo O O O O O Mo O", "tags": "000100001100000111100001011101001111100100100110101111101101001110011110211212212211111222212122211111211222112122121222111211122212112221212112111111111111111111111111111111111111111111111111", "positions_angstrom": [[8.595, 2.858, 5.209], [7.49, 2.323, 7.519], [4.572, 2.184, 7.804], [4.385, 6.284, 12.006], [8.938, 7.068, 8.461], [7.246, 3.088, 6.11], [4.482, 1.883, 6.214], [7.182, 4.684, 6.393], [7.855, 2.106, 11.876], [4.91, 0.077, 9.298], [0.291, 10.341, 7.874], [3.583, 8.041, 5.757], [9.866, 8.601, 6.168], [5.073, 6.066, 6.321], [10.054, 2.414, 5.811], [10.038, 4.86, 11.923], [3.409, 4.908, 9.953], [4.85, 1.685, 9.298], [3.706, 2.102, 10.35], [5.875, 2.416, 5.53], [7.478, 7.368, 6.359], [3.532, 6.531, 6.361], [8.811, 2.454, 8.441], [4.449, 7.885, 11.79], [6.568, 6.095, 6.896], [8.484, 3.55, 9.615], [2.468, 10.044, 10.351], [3.825, 2.117, 11.972], [2.935, 6.519, 7.882], [6.791, 4.337, 11.61], [10.207, 0.818, 5.473], [3.209, 9.513, 6.345], [3.688, 3.678, 12.362], [10.139, 8.85, 11.641], [0.764, 9.755, 12.385], [6.782, 5.2, 15.753], [9.02, 1.141, 9.35], [2.65, 5.409, 5.548], [6.499, 6.269, 8.517], [6.18, 2.393, 9.85], [4.184, 0.282, 5.969], [2.167, 3.931, 6.089], [0.962, 5.661, 9.631], [8.343, 9.506, 7.986], [10.048, 2.59, 7.421], [7.678, 6.878, 9.459], [5.277, 1.672, 12.547], [9.527, 10.202, 8.883], [8.239, 6.124, 10.742], [0.786, 3.398, 5.385], [3.412, 5.068, 11.588], [2.318, 10.052, 11.98], [6.765, 10.421, 11.289], [4.292, 8.182, 10.178], [0.642, 5.865, 11.225], [2.064, 4.099, 7.723], [3.7, 9.504, 9.439], [3.308, 8.839, 12.465], [1.741, 9.798, 5.749], [7.333, 3.09, 10.69], [8.673, 8.107, 7.191], [3.147, 9.31, 7.947], [9.991, 9.351, 10.128], [5.927, 8.253, 12.376], [7.164, 8.894, 11.546], [3.262, 2.797, 5.684], [2.335, 5.307, 8.794], [7.156, 8.266, 10.065], [6.602, 2.215, 15.345], [6.753, 1.046, 12.424], [6.066, 9.156, 15.697], [0.245, 10.005, 6.284], [3.892, 2.779, 27.724], [4.994, 2.797, 24.157], [2.48, 0.393, 21.597], [1.451, 2.778, 27.785], [8.978, 1.107, 23.657], [2.6, 4.527, 27.359], [9.1, 8.027, 25.77], [0.954, 9.663, 22.423], [0.012, 6.277, 26.26], [9.141, 9.782, 27.721], [4.882, 6.271, 24.08], [3.791, 6.069, 20.545], [10.22, 7.892, 22.136], [5.008, 9.708, 24.132], [5.022, 1.025, 22.275], [9.14, 2.782, 27.723], [6.699, 2.78, 27.778], [2.599, 1.027, 27.358], [6.38, 1.03, 25.959], [10.257, 6.289, 24.175], [7.846, 4.529, 27.352], [3.668, 4.59, 23.658], [1.45, 9.776, 27.783], [0.013, 2.779, 26.254], [9.103, 1.036, 25.767], [0.964, 2.981, 22.155], [3.56, 0.972, 23.671], [7.786, 6.334, 23.617], [0.469, 4.277, 18.18], [7.794, 8.679, 21.722], [2.599, 8.026, 27.36], [3.262, 8.882, 17.249], [1.055, 6.298, 22.612], [5.261, 6.28, 26.25], [6.376, 4.53, 25.961], [7.847, 8.028, 27.352], [5.991, 2.744, 20.297], [6.265, 2.689, 22.486], [3.852, 1.03, 25.773], [0.105, 1.601, 17.606], [6.7, 6.28, 27.776], [3.893, 9.782, 27.73], [8.786, 8.004, 23.656], [3.851, 8.033, 25.773], [3.686, 7.958, 23.683], [7.849, 1.03, 27.35], [1.128, 1.028, 25.969], [0.015, 9.777, 26.254], [0.102, 1.11, 22.442], [8.839, 4.623, 23.656], [2.467, 2.641, 23.536], [5.262, 2.779, 26.251], [1.879, 0.111, 18.846], [4.826, 4.139, 22.034], [10.259, 2.915, 24.074], [1.126, 4.53, 25.973], [1.452, 6.277, 27.791], [3.895, 6.28, 27.727], [2.442, 9.795, 23.889], [6.7, 9.78, 27.778], [4.892, 8.392, 21.931], [2.419, 6.287, 24.068], [9.097, 4.535, 25.768], [3.848, 4.533, 25.77], [9.141, 6.279, 27.732], [7.742, 2.858, 23.878], [1.128, 8.024, 25.971], [6.316, 9.908, 22.534], [5.261, 9.78, 26.255], [4.116, 3.988, 20.152], [7.693, 9.77, 23.988], [6.377, 8.03, 25.961], [7.955, 6.508, 13.388], [1.84, 5.058, 17.34], [3.579, 10.252, 14.821], [4.406, 10.212, 19.904], [4.067, 7.792, 20.281], [2.033, 4.382, 15.817], [8.276, 5.209, 12.399], [10.122, 9.981, 20.671], [8.035, 1.79, 18.734], [8.49, 4.295, 19.074], [7.555, 1.036, 22.131], [0.191, 7.35, 11.585], [5.252, 7.824, 19.094], [8.9, 3.482, 16.682], [10.415, 8.263, 18.871], [3.085, 0.835, 19.876], [7.626, 5.229, 20.234], [2.258, 7.947, 22.15], [7.187, 0.333, 13.811], [8.482, 6.788, 20.129], [8.371, 3.956, 13.871], [2.6, 2.689, 20.603], [8.454, 0.046, 16.235], [4.183, 2.106, 18.836], [10.227, 9.718, 24.077], [1.377, 8.639, 17.865], [3.764, 7.477, 14.842], [8.952, 8.754, 20.211], [7.596, 4.333, 21.822], [10.228, 4.669, 22.123], [7.909, 9.499, 19.133], [3.278, 4.738, 18.33], [0.736, 9.525, 16.599], [9.767, 2.695, 18.547], [2.486, 8.231, 19.554], [6.009, 5.297, 19.642], [4.152, 8.902, 15.671], [2.724, 1.046, 12.499], [6.211, 2.061, 18.546], [1.953, 5.538, 12.065], [7.603, 3.748, 15.529], [8.636, 8.851, 12.263], [2.232, 4.711, 22.102], [5.972, 0.676, 17.355], [10.414, 2.581, 20.171], [6.228, 3.45, 17.596], [6.916, 0.286, 15.667], [1.498, 6.864, 17.162]]}, "structure_after_r2SCAN": {"cell_angstrom": [10.5, 10.5, 33.0], "elements": "O O O O O Si Si O O O O O O O Si O O Si O O O Si Si Si Si O O Si O O O Si O Si O O O O O O O Si O O O Si O Si O O Si Si O O Si O Si O O Si Si O O O Si O Si O O Si O Si O O O O Hf Hf O Hf Hf O O O O O O O O Hf O O Hf Hf O Hf O Hf Hf O O O Hf O Hf Hf O Hf O Hf O O O O Hf O Hf Hf O Hf O Hf O Hf O O O O O O O O O O O O O O O Hf Hf Hf O O O Mo O O Mo O Mo O O O O O O O O Mo Mo O O O O O O O O Mo O Mo O O O O O Mo O O Mo O Mo O Mo O O O O O Mo O", "tags": "000100001100000111100001011101001111100100100110101111101101001110011110211212212211111222212122211111211222112122121222111211122212112221212112111111111111111111111111111111111111111111111111", "positions_angstrom": [[8.595, 2.858, 5.209], [7.49, 2.323, 7.519], [4.572, 2.184, 7.804], [4.384, 6.234, 12.019], [8.938, 7.068, 8.461], [7.246, 3.088, 6.11], [4.482, 1.883, 6.214], [7.182, 4.684, 6.393], [7.88, 2.048, 11.907], [4.93, 0.054, 9.297], [0.291, 10.341, 7.874], [3.583, 8.041, 5.757], [9.866, 8.601, 6.168], [5.073, 6.066, 6.321], [10.054, 2.414, 5.811], [10.042, 4.843, 11.89], [3.39, 4.886, 9.961], [4.861, 1.666, 9.298], [3.732, 2.069, 10.374], [5.875, 2.416, 5.53], [7.478, 7.368, 6.359], [3.532, 6.531, 6.361], [8.811, 2.454, 8.441], [4.465, 7.835, 11.809], [6.568, 6.095, 6.896], [8.486, 3.526, 9.639], [2.497, 9.995, 10.373], [3.828, 2.105, 11.999], [2.935, 6.519, 7.882], [6.828, 4.262, 11.68], [10.207, 0.818, 5.473], [3.209, 9.513, 6.345], [3.583, 3.657, 12.372], [10.134, 8.863, 11.651], [0.796, 9.717, 12.4], [7.057, 5.533, 15.83], [9.008, 1.136, 9.343], [2.65, 5.409, 5.548], [6.499, 6.269, 8.517], [6.198, 2.355, 9.864], [4.184, 0.282, 5.969], [2.167, 3.931, 6.089], [0.96, 5.677, 9.617], [8.343, 9.506, 7.986], [10.048, 2.59, 7.421], [7.675, 6.887, 9.471], [5.293, 1.778, 12.608], [9.527, 10.202, 8.883], [8.19, 6.075, 10.729], [0.786, 3.398, 5.385], [3.375, 5.053, 11.593], [2.353, 10.0, 11.999], [6.662, 10.396, 11.488], [4.312, 8.159, 10.198], [0.621, 5.876, 11.205], [2.064, 4.099, 7.723], [3.722, 9.477, 9.44], [3.328, 8.783, 12.512], [1.741, 9.798, 5.749], [7.353, 3.029, 10.718], [8.673, 8.107, 7.191], [3.147, 9.31, 7.947], [9.995, 9.378, 10.143], [5.949, 8.156, 12.393], [7.16, 8.88, 11.6], [3.262, 2.797, 5.684], [2.335, 5.307, 8.794], [7.2, 8.296, 10.097], [6.664, 2.532, 15.537], [6.741, 1.08, 12.56], [6.354, 9.465, 16.155], [0.245, 10.005, 6.284], [4.081, 3.407, 28.08], [5.197, 3.425, 24.501], [2.684, 0.946, 21.882], [1.639, 3.406, 28.141], [9.186, 1.728, 24.008], [2.788, 5.155, 27.715], [9.289, 8.655, 26.126], [1.154, 10.265, 22.778], [0.2, 6.905, 26.616], [9.329, 10.41, 28.077], [5.08, 6.904, 24.419], [4.106, 6.684, 20.908], [10.421, 8.505, 22.487], [5.205, 10.328, 24.483], [5.229, 1.644, 22.639], [9.329, 3.41, 28.079], [6.887, 3.407, 28.134], [2.788, 1.655, 27.714], [6.568, 1.658, 26.316], [10.454, 6.915, 24.522], [8.034, 5.157, 27.708], [3.89, 5.214, 24.004], [1.639, 10.404, 28.139], [0.202, 3.407, 26.61], [9.291, 1.664, 26.123], [1.169, 3.59, 22.504], [3.78, 1.594, 24.052], [7.986, 6.943, 23.92], [0.692, 4.588, 18.288], [7.999, 9.312, 22.042], [2.788, 8.654, 27.716], [3.461, 9.257, 17.398], [1.27, 6.907, 22.955], [5.45, 6.908, 26.606], [6.564, 5.158, 26.317], [8.035, 8.656, 27.708], [6.135, 3.329, 20.608], [6.476, 3.304, 22.808], [4.041, 1.658, 26.129], [0.151, 1.913, 18.08], [6.888, 6.908, 28.132], [4.081, 10.41, 28.086], [8.99, 8.611, 24.019], [4.04, 8.661, 26.129], [3.884, 8.579, 24.034], [8.038, 1.658, 27.706], [1.316, 1.656, 26.325], [0.204, 10.405, 26.61], [0.312, 1.715, 22.784], [9.046, 5.245, 24.001], [2.675, 3.242, 23.853], [5.45, 3.407, 26.607], [2.183, 0.644, 19.138], [5.065, 4.774, 22.387], [10.466, 3.532, 24.408], [1.314, 5.158, 26.329], [1.641, 6.905, 28.147], [4.084, 6.908, 28.083], [2.642, 10.424, 24.225], [6.889, 10.408, 28.134], [5.107, 9.026, 22.276], [2.617, 6.902, 24.408], [9.286, 5.163, 26.124], [4.037, 5.161, 26.126], [9.329, 6.906, 28.088], [7.943, 3.496, 24.204], [1.316, 8.652, 26.328], [6.528, 10.534, 22.893], [5.45, 10.408, 26.611], [4.362, 4.602, 20.513], [7.893, 10.382, 24.34], [6.566, 8.658, 26.317], [7.962, 6.533, 13.342], [2.065, 5.514, 17.629], [4.057, 10.413, 14.874], [4.735, 10.87, 20.242], [4.389, 8.398, 20.61], [2.455, 4.929, 16.107], [8.295, 5.186, 12.421], [10.354, 10.577, 20.99], [8.166, 2.362, 19.187], [8.784, 4.91, 19.275], [7.771, 1.652, 22.484], [0.128, 7.346, 11.555], [5.611, 8.427, 19.458], [9.046, 3.771, 16.868], [10.741, 8.762, 19.319], [3.324, 1.397, 20.214], [7.879, 5.777, 20.476], [2.47, 8.556, 22.478], [7.162, 0.529, 14.027], [8.706, 7.351, 20.491], [8.465, 4.052, 13.982], [2.885, 3.245, 20.924], [8.652, 0.58, 16.349], [4.388, 2.67, 19.056], [10.426, 10.336, 24.424], [1.617, 9.092, 18.216], [4.162, 7.652, 15.134], [9.187, 9.326, 20.577], [7.852, 4.909, 22.07], [10.451, 5.277, 22.477], [8.224, 10.006, 19.392], [3.447, 5.299, 18.723], [0.916, 9.99, 16.996], [9.894, 3.145, 18.911], [2.844, 8.813, 19.817], [6.257, 5.844, 19.886], [4.471, 9.127, 15.906], [2.775, 0.983, 12.526], [6.314, 2.559, 18.826], [1.938, 5.595, 12.055], [7.769, 4.016, 15.702], [8.642, 8.904, 12.298], [2.463, 5.319, 22.424], [6.253, 1.148, 17.642], [10.613, 3.162, 20.508], [6.461, 3.88, 17.786], [7.057, 0.661, 15.908], [1.638, 7.308, 17.516]]}, "run_times": ["melt and quench of 2 cells with the learned potential PET-MAD, 64 runs (192 atoms): 2,609 to 7,186 s each on 4 vCPUs (AMD EPYC, Intel Xeon).", "r²SCAN relaxation, 127 runs (192 atoms): 134 to 1,825 s each on 16 vCPUs (AMD EPYC, Intel Xeon).", "HSE06 single point, 4 runs (192 atoms): 673 to 874 s each on 16 vCPUs (AMD EPYC)."]}